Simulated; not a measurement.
{"formula": "MgSc2Se4", "space_group": "I-42d", "property": "band gap", "method": {"name": "HSE06, without phonons or spin–orbit coupling, but for the values that name the coupling", "program": "dft", "known_error": "In our tests on 150 semiconductors to which it gave 1 to 4 eV, HSE06 missed the measured gap by 0.3 eV on average, and was up to about 1 eV too narrow in ionic ones."}, "structure": {"cell": {"a": 9.193, "c": 7.863}, "sites": [["Mg", "4a", 0, 0, 0], ["Sc", "8d", 0.2649, 0.25, 0.125], ["Se", "16e", 0.0491, 0.2388, 0.3632]], "relaxed_in": "r²SCAN", "starting_structure": "a calculated one from the Alexandria database"}, "values": {"band_gap_eV": 1.91, "gap_type": "direct", "valence_top_at": "Γ", "conduction_bottom_at": "Γ", "least_direct_gap_eV": 1.91, "band_gap_with_spin_orbit_eV": 1.86}, "measured": ["Measured on Mg(ScSe2)2 (Fd-3m): band gap 2.3 eV (powder, optical absorption).", "Measured on Mg(ScSe2)2 (Fd-3m): optical gap 2.3 eV (a weak edge, below a stronger one near 2.8 eV, at 295 K, from a Tauc plot of absorption, on a powder)."], "ground_state": {"method": "r²SCAN", "program": "dft", "energy_above_hull_meV_per_atom": 72, "band_gap_eV": 1.35, "magnetic_order": "none"}, "notes_on_the_results": {"notes": ["The gap with spin–orbit coupling is HSE06's, less the 0.05 eV that the coupling takes from the gap in r²SCAN on this structure.", "The remaining notes are on the crystal's structure and ground state.", "The crystal lies 72 meV per atom above another structure of this formula, one from the Materials Project in space group Fd-3m."]}, "run_times": {"this_property": ["HSE06 single point with band energies (14 atoms, 45 k-points, bands at 4 k-points): 46 s on 16 vCPUs (Intel Xeon).", "r²SCAN+SOC single point with band energies (14 atoms, 3×3×3 k-mesh, with a search for the band edges over many further k-points): 80 s on 16 vCPUs (Intel Xeon).", "Together these used 34 vCPU-minutes.", "Of these, the runs added for a study of the band edges with spin–orbit coupling (methods run: r²SCAN+SOC) used 21 vCPU-minutes.", "A calculation may also rest on runs that weren't added for it."]}}